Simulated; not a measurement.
{"formula": "PrRe4Si2", "space_group": "Cmmm", "property": "surface energy and work function", "of": {"face": "(1 1 0)", "termination": "half a plane of Pr, with Re at 0.77 Å beneath it as cut"}, "method": {"name": "r²SCAN on a slab", "program": "our DFT code", "known_error": "In our r²SCAN tests, work functions were 0.2 eV too low on average and up to 0.7 (37 faces of 16 crystals), and five elements' mean surface energies within 21% of measurement; compounds' are untested."}, "notes": ["The surface stress is rough: in our test on one face of a metal, it went from 0.8 to 1.9 N/m with the mesh and the thickness.", "The cut leaves half of one plane on each side, and a face that ends in a whole plane can have very different values.", "The cut breaks 19.9 Re–Re (2.55 to 2.94 Å), 13.3 Pr–Re (3.39 to 3.45 Å), 13.3 Pr–Si (3.20 Å) and 6.6 Re–Si (2.53 Å) bonds per nm², for the two new faces together.", "The slab is bare and stoichiometric. A learned potential (PET-OMat) chose its cut and starting positions, from which r²SCAN relaxed it. A reconstruction may have been missed, and no other thickness was tried.", "The values leave out spin–orbit coupling.", "The remaining notes are on the crystal's structure and ground state.", "A real form can lie above another if it is made at high pressure or temperature. DFT can also misrank two forms, as r²SCAN puts rutile above anatase, and hcp Co above bcc.", "Pr is calculated as trivalent, with its 4f electrons held in the core, so their moment and levels are left out. Its PAW file is pslibrary's, regenerated with an added f projector that was set by agreement with VASP.", "The ground state's values with spin–orbit coupling are our DFT code's without it, plus the changes that VASP finds in r²SCAN, since our DFT code can't add it with our PAW files that hold 4f electrons in the core."], "caution": "The crystal's structure or ground state is in some doubt; see the notes after the results.", "structure": {"cell": {"a": 4.179, "b": 13.913, "c": 4.148}, "sites": [["Pr", "2a", 0, 0, 0], ["Re", "4i", 0, 0.3027, 0], ["Re", "4j", 0, 0.1925, 0.5], ["Si", "4j", 0, 0.4095, 0.5]], "relaxed_in": "r²SCAN", "starting_structure": "a calculated one from the Materials Project", "slab": {"atoms": 56, "thickness_A": 16.0, "surface_cell": {"a": 4.15, "b": 14.53, "gamma": 90.0}}}, "values": {"surface_energy_J_per_m2": 2.7, "work_function_eV": 3.77, "tensile_surface_stress_averaged_over_directions_N_per_m": 1.3, "outer_atoms_move_out_from_slab_middle_A": {"Pr": -0.23}}, "ground_state": {"method": "r²SCAN", "program": "our DFT code", "energy_above_hull_meV_per_atom": 10, "magnetic_order_without_4f_moments": "none"}, "notes_on_the_results": {"notes": ["Another cut of this face gives 2.65 J/m².", "The remaining notes are on the crystal's structure and ground state.", "The crystal lies 10 meV per atom above another structure of this formula, one built by analogy with a form of NdRe₄Si₂, in space group Pnnm."]}, "run_times": {"this_property": ["The learned potential PET-OMat, first guess at the structure, which DFT may not use (7 atoms): 11 s on 4 vCPUs (AMD EPYC).", "The learned potential PET-OMat, screening and relaxations of candidate slabs, 3 runs (at most 112 atoms): from 36 s (1 face) to 2.6 min (13 faces) on 16 vCPUs (AMD EPYC), summing to 3.8 min.", "Our DFT code, r²SCAN relaxation in a fixed cell (14 atoms, 81 k-points, cell with vacuum, 5 steps): 68 s on 4 vCPUs (Intel Xeon Platinum 8259CL).", "Our DFT code, r²SCAN relaxation in a fixed cell (28 atoms, 49 k-points, cell with vacuum, 5 steps): 4 s on one H100 GPU.", "Our DFT code, r²SCAN relaxation in a fixed cell, 4 runs (cell with vacuum): from 54 s (28 atoms, 45 k-points, 6 steps) to 2.9 min (56 atoms, 27 k-points, 6 steps) on 16 vCPUs (Intel Xeon), summing to 8.0 min.", "Our DFT code, r²SCAN single point, 4 runs: from 51 s (7 atoms, 1,820 k-points) to 72 s (14 atoms, 10×10×10 k-mesh) on 4 vCPUs, summing to 4.0 min.", "Our DFT code, r²SCAN single point, 8 runs: from 23 s (7 atoms, 1,904 k-points) to 3.2 min (56 atoms, 52 k-points, cell with vacuum) on 16 vCPUs (Intel Xeon), summing to 10 min.", "Together these used 6.2 vCPU-hours and 4 s of an H100.", "These runs were for 6 cuts of its faces together."]}}